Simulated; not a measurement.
{"formula": "Ti3NbAl2", "space_group": "P-3m1", "property": "magnetic moments under pressure", "method": {"name": "r²SCAN, from cells of slightly less and more volume with the shape and atoms relaxed, at 0 K", "program": "dft", "known_error": "In our tests of r²SCAN on three strongly magnetic metals, the net moment's fall with pressure was within 12% of the measured one in two of them, but three times too small in YFe₂, and in 29 crystals whose d ln m/d ln V was 1 or more, another meta-GGA found no magnetic order in half, and typically differed by a factor of two in the rest."}, "caution": "The crystal's structure or ground state is in some doubt; see the notes after the results.", "values": {"log_moment_slope_with_log_volume": null, "hydrostatic_bulk_modulus_GPa": 130}, "structure": {"cell": {"a": 4.58, "c": 5.472}, "sites": [["Ti", "1a", 0, 0, 0], ["Ti", "2d", "1/3", "2/3", 0.2724], ["Nb", "1b", 0, 0, 0.5], ["Al", "2d", "1/3", "2/3", 0.7667]], "relaxed_in": "r²SCAN", "starting_structure": "a calculated one from the Materials Project"}, "ground_state": {"method": "r²SCAN", "program": "dft", "energy_above_hull_meV_per_atom": 1, "magnetic_order": "ferromagnetic", "kind_of_order_is_decided_in_this_method": false}, "notes_on_the_results": {"notes": ["With 2% less and more volume (steps of 0.02 in ln V), and the shape and atoms relaxed, in the same magnetic order, the pressure changes by +2.72 and −2.49 GPa, which is a bulk modulus of 130 GPa. Each 1% of volume changes a by 0.31% and c by 0.37%.", "The moments are too weak for a slope, at 0.036 μB per atom. From the squeezed cell to the stretched one, the integral of the spin density's size is 0.000, 0.036 and 0.078 μB per atom.", "The remaining notes are on the crystal's structure and ground state.", "The magnetic order is undecided, since the lowest states are too close to rank with confidence. DFT often gives a metal weak moments that the real one lacks, so this one's may not be real."]}, "run_times": {"this_property": ["r²SCAN relaxation in a fixed cell, 9 runs (6 atoms, 972 k-points, spin-polarised): from 14 s (2 steps) to 22 s (4 steps) on 16 vCPUs (AMD EPYC), summing to 2.6 min."]}}